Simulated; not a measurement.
{"formula": "C2H9BKN", "space_group": "P2_1/c", "property": "point defect", "of": {"defect": "O on N's site"}, "method": {"name": "r²SCAN+rVV10 supercell at one k-point, searched from several starting structures in PBEsol, corrected for its size, and set against HSE06's band edges", "program": "VASP 6.6.1, with our DFT code for the band edges and the permittivity, and pydefect 0.10.1 for the correction"}, "notes": ["Charges from +1 to −1 were calculated, in a supercell of 112 atoms whose images lie 10.7 Å apart. There, at one mean-value k-point, away from Γ, VASP relaxed ten defect structures with PBEsol, and then, with r²SCAN+rVV10, the best at each charge that the defect held. A relaxation stops, often at its first step in the second functional, once it is predicted to gain under 4 meV more in the first or 8 meV in the second, and that gain is counted. One that runs out of steps may have up to 50 meV left. The size correction (after Kumagai and Oba) uses a static permittivity of 3.4 to 3.7 by axis.", "The remaining notes are on the crystal's structure and ground state.", "The gap in r²SCAN+rVV10 is typically 20 to 30% too narrow, by our tests."], "caution": "Some of these results are doubtful; see the notes after them.", "structure": {"cell": {"a": 10.645, "b": 5.347, "c": 9.373, "beta": 95.32}, "sites": [["K", "4e", 0.1387, 0.0264, 0.1841], ["B", "4e", 0.1524, 0.4984, 0.3454], ["C", "4e", 0.3493, 0.1884, 0.9624], ["C", "4e", 0.3632, 0.5868, 0.2664], ["N", "4e", 0.2856, 0.0976, 0.8294], ["H", "4e", 0.092, 0.1617, 0.905], ["H", "4e", 0.0971, 0.5396, 0.2257], ["H", "4e", 0.1509, 0.6958, 0.4172], ["H", "4e", 0.2925, 0.1671, 0.5081], ["H", "4e", 0.3201, 0.6427, 0.1606], ["H", "4e", 0.3679, 0.039, 0.0438], ["H", "4e", 0.377, 0.7578, 0.3333], ["H", "4e", 0.4413, 0.2296, 0.4459], ["H", "4e", 0.4572, 0.5125, 0.2519]], "relaxed_in": "r²SCAN+rVV10", "starting_structure": "a measured one from the Crystallography Open Database"}, "values": {"host_band_gap_eV": 5.02, "stable_charges": [1, 0, -1], "transition_levels": [{"charges": "+1/0", "above_valence_band_eV": 1.89, "below_conduction_band_eV": 3.13}, {"charges": "0/-1", "above_valence_band_eV": 3.89, "below_conduction_band_eV": 1.13}], "formation_energy_with_fermi_level_at_valence_band_top_eV": {"+1": 0.0, "0": 1.89, "-1": 5.78}, "formation_energy_with_fermi_level_in_mid_gap_eV": 1.89, "growth_for_these_energies": {"chemical_potentials_from_elements_at_0_K_eV": {"O": -4.3, "N": -1.63}, "in_equilibrium_with": ["the phases into which the crystal would decompose, in its place", "solid BN from the Materials Project", "solid CH₄ from the Materials Project", "solid KH from the Materials Project", "solid KC₈ from the Materials Project", "solid KBH₄ from the Materials Project", "solid K₃BO₃ (structure by analogy)"]}, "unpaired_electrons": {"+1": 0, "0": 1, "-1": 0}, "capture_of_a_carrier": {"charge_before": 1, "captures": "electron", "zero_phonon_line_eV": 3.13, "relaxation_energy_eV": 0.91, "mean_phonon_energy_meV": 131, "huang_rhys_factor": null, "classical_barrier_to_nonradiative_capture_eV": 1.35, "emission_peak_if_radiative_eV": 2.22, "emission_width_at_300_K_eV": 0.82}}, "ground_state": {"method": "r²SCAN+rVV10", "program": "our DFT code", "energy_above_hull_meV_per_atom": 138, "magnetic_order": "none"}, "notes_on_the_results": {"notes": ["Aligned by the mean electrostatic potential, HSE06's valence-band top lies 0.60 eV below r²SCAN+rVV10's, and its conduction-band bottom 0.37 eV above r²SCAN+rVV10's, whose gap is 4.05 eV with the supercell's settings. Unless it is said below, a deep level stays put while those edges move, so its depth changes by that edge's shift.", "At a charge of +1, it has 1 C at 1.41 Å and 1 B at 1.49 Å, where N had 2 C at 1.45 Å and 1 B at 1.53 Å (of which 1 C is now 3.35 Å away), and lies 1.3 Å off the site, and 2 H atoms have moved 2.1 to 2.2 Å off their sites. At a charge of 0, with one unpaired electron and 87% of the atoms' spin on one C and one N, it has 1 C at 1.41 Å and 1 B at 1.48 Å, where N had 2 C at 1.45 Å and 1 B at 1.53 Å (of which 1 C is now 3.41 Å away), and lies 1.3 Å off the site, and 2 H atoms have moved 2.0 Å off their sites. At a charge of −1, it has 1 C at 1.43 Å and 1 B at 1.48 Å, where N had 2 C at 1.45 Å and 1 B at 1.53 Å (of which 1 C is now 3.59 Å away), and lies 1.6 Å off the site, and 2 H atoms have moved 1.8 to 2.3 Å off their sites.", "By these energies the crystal can't form from H₂ and N₂ at 1000 K and 1 bar (−0.71 eV for H and −1.03 eV for N), so, of the growths that its competing phases allow, the one that needs the least of those gases is taken, whether or not it is the best. These energies put the crystal 138 meV per atom above its competing phases of other formulas, so it is taken as level with them, which narrows the chemical potentials' range or fixes them.", "At a charge of +1 the defect can capture an electron from the conduction-band bottom, which frees 3.13 eV. The atoms then move, by 4.2 amu^½ Å in mass-weighted distance, and give 0.91 eV to phonons, so the emission peaks at 2.22 eV. Of that relaxation, 0.19 eV is the correction for the cell's size, mostly for the ions' polarisation beyond it. The motion and its forces are only those within the cell. By the forces that set off that motion, the phonons' mean energy is 131 meV, and so the Huang–Rhys factor is 6.9. That makes the band 0.82 eV wide at half its height in the cold, and 0.82 eV at 300 K. The two states' parabolas cross 1.3 eV up, which is the classical barrier to capture without light. Any error in HSE06's gap passes into these energies. Stiff modes rule the phonons' mean energy, and far softer ones the atoms' motion, so that Huang–Rhys factor can't be trusted. In our tests in GaN, this method's emission peaks were 0.15 to 0.9 eV too low.", "No growth is in equilibrium with so unstable a crystal. Its own atoms' chemical potentials are on average 0.14 eV higher than those that are used, and one element's may be many times that, which would shift the formation energies, but not the levels.", "Only the nearest neighbours are listed, so longer bonds may be left out. HSE06 often makes so wide a gap too narrow, by a few tenths of an eV or, in the widest, by over 2 eV, so levels may lie further from one edge or both than is given, and one just inside the true gap may be missed. The edges' error also passes into the formation energies of charged states, and of those with a shallow or localised carrier.", "The remaining notes are on the crystal's structure and ground state.", "Its volume ends 7% smaller than in the measured structure from which it began. The calculation leaves out thermal and zero-point expansion."], "on_the_method": {"known_error": "Twenty donors' levels were 0.15 eV from measured ones on average, but the seven deeper than 0.1 eV were 0.4 off and the worst 1.4; formation energies were 0.5 eV off for Schottky and Frenkel pairs, nearly all in halides, and a like calculation of neutral oxygen vacancies was 0.8 eV off."}}, "run_times": {"this_property": ["Our DFT code, r²SCAN single point, 2 runs (56 atoms): 7 s (24 k-points) and 13 s (80 k-points) on 16 vCPUs (AMD EPYC).", "Our DFT code, r²SCAN single point with band energies, 2 runs (56 atoms, 24 k-points): 8 s (bands at 10 k-points) and 13 s (bands at 55 k-points) on 16 vCPUs (AMD EPYC).", "Our DFT code, HSE06 single point (56 atoms, 12 k-points): 68 s on 16 vCPUs (AMD EPYC).", "Our DFT code, r²SCAN single point with band energies (56 atoms, 48 k-points, bands at 4 k-points): 26 s on 16 vCPUs (Intel Xeon).", "Our DFT code, r²SCAN DFPT Γ-point phonons, permittivity and Born charges with their ground state (56 atoms, 24 k-points, further k-points of its own for the field's response): 1.8 min on 16 vCPUs (Intel Xeon).", "pydefect, finite-size charge corrections, 11 runs: 2 to 3 s each on 4 vCPUs, summing to 23 s.", "Its runs, timed or not, include those on the perfect crystal, and any on an element, but not those behind its hull of competing phases."]}}